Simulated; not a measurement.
{"formula": "Sc5Ni2Si", "space_group": "I4/mcm", "property": "magnetic ground state among collinear orders", "method": {"name": "r²SCAN", "program": "dft", "known_error": "On metals of V to Ni other than oxides and halides in our tests, it told rightly whether a magnet has a net moment or is an antiferromagnet in 82 of 96, made strong magnets' net moments 14% too large on average, and gave moments to 13 of 22 that have no magnetic order. Its competing phases and elements may have used any of our builds. Put on one zero, their energies agreed within 0.13 meV per atom in nine of ten, but about one magnetic run in fifty ended in another state."}, "structure": {"cell": {"a": 6.988, "c": 12.148}, "sites": [["Sc", "4c", 0, 0, 0], ["Sc", "16l", 0.1609, 0.6609, 0.144], ["Ni", "8h", 0.372, 0.872, 0], ["Si", "4a", 0, 0, 0.25]], "relaxed_in": "r²SCAN", "starting_structure": "a calculated one from the Alexandria database"}, "values": {"magnetic_order": "none", "kind_of_order_is_decided_in_this_method": true, "net_moment_μB_per_formula_unit": 0.0}, "ground_state": {"method": "r²SCAN", "program": "dft", "energy_above_hull_meV_per_atom": 36}, "notes_on_the_results": {"notes": ["No lower state came from starting with parallel or opposed spins."]}}